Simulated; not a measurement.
{"material": "I4/mcm W₅Si₃(101) on Pmmn Cu₃Sn(100)", "family": "joints between two conductors", "design": {"substrate": "Cu3Sn", "film": "W5Si3", "fit": 1}, "method": "One abrupt interface between two stoichiometric slabs in vacuum, at 0 K, with the film strained to the substrate. Indices are on the axes of each space group's standard setting. Each crystal was relaxed beforehand in r²SCAN+rVV10 in VASP. The learned potential PET-MAD ranked its faces and endings, and with D3 chose the arrangement, and but for magnetic metals and some other magnets set the film's thinning and inner displacements and each slab's far face, which DFT holds as they are. r²SCAN+rVV10 in our DFT code (PAW, 480 eV, dipole correction) relaxed up to 6 Å on each side of the interface, and the same atoms of each slab alone, for up to three pairs of endings. The values are those of the pair with the highest work of separation less the cost of its two cuts, which is the potential's less what the bare slabs gain in DFT.", "check_against_measurements": {"summary": "The works were compared with published values for 30 pairs. The 6 pairs of solid elements, whose values rest on estimated surface energies, were 0.27 J/m² off (root mean square), but the 24 of a metal on a carbide, nitride or boride, mostly measured as liquid drops and then raised by 28% (the median by which the solid metals' calculated surface energies exceed their liquids' measured surface tensions), were 1.3 J/m² too high on average, and their differences hardly beat predicting none (1.15 against 1.26 J/m²). The work functions of 41 faces, nearly all of elements, were 0.31 eV off, and 0.11 eV too low on average. Works between other compounds, and the distance, are unchecked. About a fifth of the library was added after this comparison: most of its magnets, ordered alloys and semimetals, every crystal of over 24 atoms, and those with Pr, Nd or a noble gas.", "properties": {"work of separation": {"bar": "missed, with an error in a change of 1.18 J/m², against a bar of 0.45 and 1.44 for predicting no change", "least_change_taken_as_resolved": "1.45 J/m²"}, "contact potential": {"bar": "missed, with an error in a change of 0.41 eV, against a bar of 0.30 and 0.82 for predicting no change", "least_change_taken_as_resolved": "0.45 eV"}}}, "warnings": ["Nothing tests how far the two crystals would react in time, or whether this interface could be grown. Other faces, endings or oxygen contents can give very different values."], "caution": "Some of these results are doubtful; see the notes after them.", "substrate": {"formula": "Cu3Sn", "space_group": "Pmmn", "lattice_lengths_A": [4.282, 5.459, 4.757], "face": "(100)", "cells_in_the_ending": 1, "outer_planes_before_relaxing": "Cu₃Sn, Cu₃Sn at 2.1 Å", "on_the_relaxed_bare_face": "each element's outermost atom lies at a depth of 0.0 Å for Sn and 0.3 Å for Cu", "bare_work_function_eV": 4.73}, "film": {"formula": "W5Si3", "space_group": "I4/mcm", "lattice_lengths_A": [9.595, 9.595, 4.925], "face": "(101)", "cells_in_the_ending": 1, "outer_planes_before_relaxing": "W, WSi at 0.5 Å, W₂Si at 0.8 Å, Si at 1.1 Å", "on_the_relaxed_bare_face": "each element's outermost atom lies at a depth of 0.0 Å for W and 0.0 Å for Si", "note": "The lattice lengths are the unstrained crystal's, and the bare levels the strained film's.", "bare_work_function_eV": 4.78}, "fit": "1 cell of W₅Si₃(101) on 2 of Cu₃Sn(100), with [1-1-1] along [01-1], in 51.9 Å² and 96 atoms; the film is strained by +1.2% and −0.9% in the plane and +0.0% along its normal", "values": {"work_of_separation_J_per_m2": 2.97, "shortest_distance_across_A": 2.43, "contact_potential_eV": 0.05}, "standard_errors": {}, "definitions": {"work_of_separation_J_per_m2": "The energy to part the interface into two relaxed slabs, with the film still strained.", "shortest_distance_across_A": "The shortest distance between an atom of the substrate and one of the film.", "contact_potential_eV": "The film's work function less the substrate's, on the bare faces that join."}, "search": ["the learned potential PET-MAD, with D3's dispersion, relaxed 48 placings of 3 pairs of endings, and has a work of separation of 3.19 J/m² for this one", "Cu₃Sn ends, before relaxing and in one cell of its face, in Cu₃Sn, Cu₃Sn at 2.1 Å", "W₅Si₃ ends, before relaxing and in one cell of its face, in W, WSi at 0.5 Å, W₂Si at 0.8 Å, Si at 1.1 Å"], "other_endings": ["in the same DFT with W₅Si₃ ending in W, W at 0.7 Å, WSi at 1.2 Å, W₂Si at 1.5 Å, which ranks 0.22 J/m² behind: contact potential −0.29 eV and work of separation 3.04 J/m², with a bare work function of 4.44 eV for W₅Si₃ and Si–Cu nearest across (its joined cell's furthest atom, of Cu, moved 1.16 Å)", "in the same DFT with W₅Si₃ ending in WSi, W₂Si at 0.4 Å, Si at 0.7 Å, W at 1.1 Å, which ranks 0.24 J/m² behind: contact potential −0.06 eV and work of separation 2.99 J/m², with a bare work function of 4.66 eV for W₅Si₃ and Si–Cu nearest across (its joined cell's furthest atom, of Cu, moved 0.39 Å)"], "bonding": "shortest distance across 2.43 Å (Si–Cu, the film's atom first); contacts within 1.17 times their covalent radii and 0.7 Å of both atoms' shortest: Si–Cu 13.5 per nm² at 2.43–2.66 Å, W–Cu 21.2 per nm² at 2.57–3.12 Å, W–Sn 5.8 per nm² at 2.79–2.87 Å, Si–Sn 1.9 per nm² at 2.86 Å", "structure": {"cell_A": [[4.757, 5.459, 0.0], [-4.757, 5.459, 0.0], [0.0, 0.0, 38.4]], "symbols": "Cu Cu Cu Sn Cu Cu Cu Sn Cu Cu Cu Sn Cu Cu Cu Sn Cu Cu Cu Sn Cu Cu Cu Sn Cu Cu Cu Sn Cu Cu Cu Sn Cu Cu Cu Sn Cu Cu Cu Sn Cu Cu Cu Sn Cu Cu Cu Sn W Si W W Si W Si W W Si W W Si W Si W W Si W W Si W Si W W Si W W Si W Si W W Si W W Si W Si W W Si W W Si W Si W", "substrate_atoms": 48, "positions_from_the_learned_potential_A": [[-0.94, 5.46, 7.25], [-3.13, 6.87, 7.25], [1.63, 4.05, 7.25], [-0.77, 8.19, 6.91], [0.87, 2.73, 9.32], [-1.6, 6.88, 9.3], [3.16, 4.04, 9.3], [-3.98, 5.46, 9.31], [-0.96, 5.46, 11.42], [-3.12, 6.85, 11.43], [1.64, 4.07, 11.43], [-0.75, 8.19, 11.47], [0.96, 2.73, 13.57], [-1.63, 6.83, 13.57], [3.12, 4.1, 13.6], [-4.0, 5.47, 13.55], [-1.01, 5.48, 15.63], [-3.14, 6.87, 15.69], [1.67, 4.02, 15.72], [-0.7, 8.2, 15.77], [0.71, 2.84, 17.82], [-1.64, 6.83, 17.79], [3.0, 4.0, 18.1], [-4.06, 5.28, 17.69], [3.82, 5.46, 7.25], [1.63, 6.87, 7.25], [-3.13, 4.05, 7.25], [-0.77, 2.73, 6.91], [0.87, 8.19, 9.32], [3.15, 6.88, 9.3], [-1.6, 4.04, 9.3], [0.78, 5.46, 9.31], [3.8, 5.46, 11.42], [1.64, 6.85, 11.43], [-3.12, 4.07, 11.43], [-0.75, 2.73, 11.47], [0.95, 8.19, 13.58], [3.13, 6.79, 13.55], [-1.64, 4.13, 13.55], [0.76, 5.45, 13.56], [3.77, 5.45, 15.69], [1.67, 6.88, 15.64], [-3.09, 4.05, 15.67], [-0.77, 2.75, 15.67], [1.17, 8.22, 18.9], [3.19, 6.79, 17.85], [-1.59, 4.13, 17.95], [0.73, 5.54, 17.63], [1.05, 4.07, 31.49], [0.51, 10.28, 31.31], [-1.73, 5.34, 31.01], [-1.31, 8.51, 31.16], [-1.17, 2.83, 31.33], [2.95, 5.85, 30.74], [0.5, 6.52, 31.0], [0.99, 1.67, 30.32], [1.54, 8.48, 29.74], [2.07, 3.79, 29.13], [-0.36, 4.3, 29.05], [-1.06, 7.26, 28.99], [-1.09, 1.84, 28.88], [-0.35, 10.21, 28.74], [-2.68, 5.23, 28.54], [1.55, 6.05, 28.14], [1.07, 1.89, 27.51], [0.53, 8.16, 27.13], [-1.79, 3.18, 26.85], [-1.06, 6.14, 26.75], [3.68, 6.14, 26.72], [2.97, 3.63, 26.62], [0.53, 4.11, 26.38], [-3.7, 4.9, 25.98], [1.56, 6.22, 25.31], [-2.67, 7.0, 24.91], [-0.37, 2.03, 24.68], [-1.07, 4.99, 24.55], [3.69, 4.98, 24.56], [-0.35, 7.94, 24.44], [2.08, 8.42, 24.17], [1.55, 3.77, 23.78], [-3.7, 5.08, 23.13], [0.53, 5.86, 22.71], [2.98, 6.36, 22.53], [-1.08, 3.85, 22.33], [-1.07, 9.3, 22.38], [-1.8, 6.84, 22.3], [0.51, 1.87, 22.13], [1.03, 8.08, 21.63], [1.57, 3.97, 20.97], [-2.64, 4.6, 20.48], [4.37, 5.18, 20.34], [-0.92, 2.65, 20.09], [-1.05, 8.19, 20.04], [-0.43, 5.74, 20.15], [2.08, 6.27, 20.05], [-3.22, 6.96, 19.84]], "relaxed_positions_A": [[-0.94, 5.46, 7.25], [-3.13, 6.87, 7.25], [1.63, 4.05, 7.25], [-0.77, 8.19, 6.91], [0.87, 2.73, 9.32], [-1.6, 6.88, 9.3], [3.16, 4.04, 9.3], [-3.98, 5.46, 9.31], [-0.96, 5.46, 11.42], [-3.12, 6.85, 11.43], [1.64, 4.07, 11.43], [-0.75, 8.19, 11.47], [0.94, 2.74, 13.62], [-1.65, 6.84, 13.59], [3.1, 4.1, 13.64], [-4.03, 5.46, 13.57], [-1.04, 5.49, 15.71], [-3.14, 6.87, 15.73], [1.68, 4.01, 15.81], [-0.68, 8.2, 15.85], [0.75, 2.85, 17.97], [-1.66, 6.83, 17.89], [3.03, 4.04, 18.18], [-4.05, 5.29, 17.77], [3.82, 5.46, 7.25], [1.63, 6.87, 7.25], [-3.13, 4.05, 7.25], [-0.77, 2.73, 6.91], [0.87, 8.19, 9.32], [3.15, 6.88, 9.3], [-1.6, 4.04, 9.3], [0.78, 5.46, 9.31], [3.8, 5.46, 11.42], [1.64, 6.85, 11.43], [-3.12, 4.07, 11.43], [-0.75, 2.73, 11.47], [0.93, 8.19, 13.61], [3.11, 6.78, 13.57], [-1.66, 4.13, 13.58], [0.72, 5.44, 13.59], [3.76, 5.47, 15.76], [1.66, 6.86, 15.66], [-3.09, 4.06, 15.71], [-0.76, 2.75, 15.77], [1.18, 8.21, 19.07], [3.13, 6.78, 17.92], [-1.6, 4.08, 18.07], [0.71, 5.55, 17.71], [1.05, 4.0, 31.62], [0.51, 10.22, 31.44], [-1.72, 5.27, 31.15], [-1.3, 8.44, 31.29], [-1.16, 2.77, 31.47], [2.95, 5.78, 30.87], [0.5, 6.46, 31.14], [1.0, 1.61, 30.46], [1.55, 8.42, 29.88], [2.08, 3.72, 29.27], [-0.36, 4.23, 29.19], [-1.05, 7.19, 29.12], [-1.08, 1.78, 29.02], [-0.35, 10.15, 28.87], [-2.67, 5.17, 28.68], [1.56, 5.99, 28.27], [1.07, 1.82, 27.64], [0.54, 8.09, 27.26], [-1.78, 3.12, 26.98], [-1.06, 6.07, 26.88], [3.69, 6.07, 26.85], [2.98, 3.56, 26.76], [0.53, 4.05, 26.51], [-3.7, 4.83, 26.11], [1.56, 6.15, 25.45], [-2.67, 6.93, 25.04], [-0.36, 1.99, 24.8], [-1.07, 4.92, 24.65], [3.7, 4.92, 24.68], [-0.32, 7.9, 24.6], [2.09, 8.36, 24.28], [1.56, 3.71, 23.97], [-3.68, 5.03, 23.24], [0.54, 5.76, 22.78], [2.97, 6.3, 22.66], [-1.09, 3.79, 22.39], [-1.07, 9.24, 22.48], [-1.77, 6.79, 22.45], [0.51, 1.82, 22.25], [1.05, 8.04, 21.79], [1.59, 3.91, 21.05], [-2.62, 4.51, 20.49], [4.41, 5.11, 20.43], [-0.89, 2.58, 20.17], [-1.05, 8.16, 20.11], [-0.44, 5.7, 20.25], [2.09, 6.21, 20.12], [-3.21, 6.9, 19.96]], "largest_force_eV_per_A": 0.021}, "notes_on_the_results": {"warnings": ["The joined cell has rearranged, moving an atom of Cu in Cu₃Sn by 1.2 Å, and another search could end elsewhere."]}, "run_times": ["structure search with the learned potential PET-MAD and D3 (96 atoms): 222 s on 16 vCPUs (AMD EPYC).", "r²SCAN+rVV10 relaxation of a slab in our DFT code, 7 runs (48 to 96 atoms): 43 to 219 s each on 16 vCPUs (AMD EPYC, Intel Xeon).", "r²SCAN+rVV10 single point of a slab in our DFT code, 7 runs (48 to 96 atoms): 51 to 422 s each on 16 vCPUs (AMD EPYC, Intel Xeon)."]}